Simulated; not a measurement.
{"formula": "Hf3SnC2", "space_group": "P6_3/mmc", "property": "relaxed structure and formation energy", "method": {"name": "r²SCAN", "program": "dft", "known_error": "On alloys and other crystals with few anions or none in our tests, it missed measured formation enthalpies by 0.05 eV per atom and volumes by 1.5% on average. Its competing phases and elements may have used any of our builds. Put on one zero, their energies agreed within 0.13 meV per atom in nine of ten, but about one magnetic run in fifty ended in another state."}, "notes": ["A learned potential took the relaxation's first steps, and DFT finished it. No distortion of lower symmetry was looked for, except any that an order of spins or orbitals brings, so the crystal may be unstable against one.", "The values with spin–orbit coupling rest on a further run, with no atom moved. All the others leave it out.", "The hull is built from a list of measured and predicted phases of these elements, in the same method. Most of those were relaxed by a learned potential and then loosely by DFT, which in a few left the potential's cell as it was.", "In our tests the cohesive energies of 22 transition metals missed by 0.4 eV per atom on average, and a compound carries its elements' errors in proportion.", "The states at the Fermi level are averaged over about 0.1 eV.", "A label such as Hf1 counts that element's sites, in the structure's order.", "Our list of phases has no other structure of this formula, so none was compared.", "r²SCAN puts grey tin, the reference for Sn, about 0.1 eV per atom too far below white tin, the metal (against the real difference in Mehl et al., arXiv:2010.07168). So a metal's formation energy can be about 0.1 eV too high for each Sn atom, as our fit to measured intermetallics also finds, with a wide scatter. That changes its energy above the hull only where elemental Sn is a competing phase."], "structure": {"cell": {"a": 3.325, "c": 19.699}, "sites": [["Hf", "2a", 0, 0, 0], ["Hf", "4f", "1/3", "2/3", 0.1282], ["Sn", "2b", 0, 0, 0.25], ["C", "4f", "1/3", "2/3", 0.5697]], "relaxed_in": "r²SCAN", "before_relaxation": {"source": "a calculated one from the Open Quantum Materials Database", "space_group": "P6_3/mmc", "cell": {"a": 3.333, "c": 19.788}, "sites": [["Hf", "2a", 0, 0, 0], ["Hf", "4f", "1/3", "2/3", 0.1277], ["Sn", "2b", 0, 0, 0.25], ["C", "4f", "1/3", "2/3", 0.5694]]}}, "values": {"formation_energy_eV_per_atom": -0.948, "energy_above_hull_meV_per_atom": 0, "cohesive_energy_eV_per_atom": 7.21, "band_gap_eV": 0.0, "states_at_fermi_level_per_eV_per_atom": 0.26, "unenhanced_sommerfeld_coefficient_mJ_per_K2_per_mol_of_atoms": 0.6, "density_g_per_cm3": 11.94, "volume_Å3_per_atom": 15.72, "magnetic_order": "none", "formation_energy_with_spin_orbit_eV_per_atom": -0.949, "band_gap_with_spin_orbit_eV": 0.0, "states_at_fermi_level_with_spin_orbit_per_eV_per_atom": 0.25, "dimensions_of_bonding": 3, "is_polar": false, "nearest_neighbours_Å": {"Hf–C": 2.24, "Hf–Sn": 3.07}, "neighbours": {"Hf1": "6 C at 2.36 Å and 12 Hf (6 at 3.17 and 6 at 3.32 Å) [HfC₆ octahedron]", "Hf2": "3 C at 2.24 Å, 3 Sn at 3.07 Å and 9 Hf (3 at 3.17 and 6 at 3.32 Å)", "Sn": "6 Hf at 3.07 Å and 6 Sn at 3.32 Å [anticuboctahedron]", "C": "6 Hf (3 at 2.24 and 3 at 2.36 Å) [CHf₆ octahedron, angles 87 to 96°]"}, "lowest_mixture_of_other_formulas": [{"formula": "Hf4SnC3", "space_group": "P6_3/mmc", "share_of_atoms": 0.667, "formation_energy_eV_per_atom": -0.982, "structure_is_from": "OQMD"}, {"formula": "Hf2SnC", "space_group": "P6_3/mmc", "share_of_atoms": 0.333, "formation_energy_eV_per_atom": -0.833, "structure_is_from": "the Materials Project"}], "energy_above_that_mixture_meV_per_atom": -16}, "measured": ["Measured: density 12.3 g/cm³ (theoretical density from lattice parameters)."], "notes_on_the_results": {"notes": ["Through its 6 C, Hf1 shares edges with 12 Hf, and corners with 6 Hf (Hf–C–Hf 175°). Through its 3 C, Hf2 shares edges with 3 Hf, and corners with 9 Hf (Hf–C–Hf 96 to 175°). That count leaves out Sn.", "The formation energy is relative to hcp Hf, grey Sn and graphite.", "The relaxed crystal is itself among the listed phases, one built by analogy with a form of Ti₃SnC₂.", "No lower state came from starting with parallel spins.", "Its electrons could fill whole bands, but these overlap the next by at least 1.73 eV."]}, "run_times": {"relaxation_and_ground_state": ["The learned potential PET-MAD, first guess at the structure, which DFT may not use (12 atoms): 10 s on 4 vCPUs (AMD EPYC).", "r²SCAN single point, 5 runs (12 atoms): from 14 s (242 k-points, light settings) to 27 s (242 k-points, spin-polarised, light settings) on 4 vCPUs (AMD EPYC), summing to 1.7 min.", "r²SCAN relaxation (12 atoms, 242 k-points, 5 steps): 10 s on 16 vCPUs (AMD EPYC).", "r²SCAN single point with band energies (12 atoms, 288 k-points, bands at 138 k-points): 11 s on 16 vCPUs (AMD EPYC).", "r²SCAN single point with density of states (12 atoms, 162 k-points, 1,296-point k-mesh for the density of states): 11 s on 16 vCPUs (AMD EPYC).", "r²SCAN+SOC single point with density of states (12 atoms, 162 k-points, 1,296-point k-mesh for the density of states): 34 s on 16 vCPUs (AMD EPYC).", "Together these used 25 vCPU-minutes."]}}